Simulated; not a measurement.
{"formula": "Sr3Ga3SbSi2O14", "space_group": "P321", "property": "point defect", "of": {"defect": "Mg on Ga's site"}, "method": {"name": "r²SCAN supercell at one k-point, searched from several starting structures in PBEsol, relaxed in VASP, given its energies by single points in our DFT code, corrected for its size, and set against HSE06's band edges", "program": "VASP 6.6.1 for the supercells' structures, with our DFT code for their energies, our DFT code for the band edges and the permittivity, and pydefect 0.10.1 for the correction", "known_error": "Twenty-four acceptors' levels were 0.26 eV from measured ones on average, and mostly too deep, and localised holes were up to 0.8 eV too deep; formation energies were 0.5 eV off for Schottky and Frenkel pairs, nearly all in halides, and a like calculation of neutral oxygen vacancies was 0.8 eV off. All those tests but the oxygen vacancies' had VASP's energies for the supercells, and not our DFT code's. The cells weren't relaxed again in our DFT code, which would usually change the energies only slightly. A capture's relaxation and emission peak are more sensitive to that."}, "notes": ["Charges from +1 to −1 were calculated, in a supercell of 69 atoms whose images lie 9.7 Å apart. There, at one mean-value k-point, away from Γ, VASP relaxed ten defect structures with PBEsol, and then, with r²SCAN, the best at each charge that the defect held. A relaxation stops, often at its first step in the second functional, once it is predicted to gain under 4 meV more in the first or 8 meV in the second, and that gain is counted. One that runs out of steps may have up to 50 meV left. The size correction (after Kumagai and Oba) uses a static permittivity of 10.7 to 16.2 by axis.", "Each charge's spin was chosen at a k-point that splits degenerate levels, and in PBEsol unless another came close there, so a higher one may be the true one. Only the nearest neighbours are listed, so longer bonds may be left out. HSE06 often makes so wide a gap too narrow, by a few tenths of an eV or, in the widest, by over 2 eV, so levels may lie further from one edge or both than is given, and one just inside the true gap may be missed. The edges' error also passes into the formation energies of charged states, and of those with a shallow or localised carrier.", "The remaining notes are on the crystal's structure and ground state.", "The gap in r²SCAN is typically 20 to 30% too narrow, by our tests."], "caution": "Some of these results are doubtful; see the notes after them.", "values": {"host_band_gap_eV": 5.51, "stable_charges": [0, -1], "further_charges_may_be_stable": true, "transition_levels": [{"charges": "0/-1", "above_valence_band_eV": 1.72, "below_conduction_band_eV": 3.79, "kind": "hole localised at the defect"}], "formation_energy_with_fermi_level_at_valence_band_top_eV": {"0": 1.63, "-1": 3.35}, "formation_energy_with_fermi_level_in_mid_gap_eV": 0.59, "growth_for_these_energies": {"favours_the_defect": "most", "chemical_potentials_from_elements_at_0_K_eV": {"Mg": -4.85, "Ga": -3.83}, "in_equilibrium_with": ["O₂ gas at 1000 K and 1 bar", "solid MgO from the Materials Project", "solid Sr₂Sb₂O₇ from the Materials Project", "solid Sr₂MgSi₂O₇ from the Materials Project"]}, "unpaired_electrons": {"0": 1, "-1": 0}, "capture_of_a_carrier": {"charge_before": 0, "captures": "electron", "zero_phonon_line_eV": 3.79, "relaxation_energy_eV": 1.32, "mean_phonon_energy_meV": 57, "huang_rhys_factor": 23.2, "classical_barrier_to_nonradiative_capture_eV": 1.16, "emission_peak_if_radiative_eV": 2.47, "emission_width_at_300_K_eV": 0.72}}, "structure": {"cell": {"a": 8.286, "c": 5.091}, "sites": [["Sr", "3e", 0.4324, 0, 0], ["Ga", "3f", 0.7493, 0, 0.5], ["Sb", "1a", 0, 0, 0], ["Si", "2d", "1/3", "2/3", 0.4674], ["O", "2d", "1/3", "2/3", 0.7812], ["O", "6g", 0.094, 0.2223, 0.7711], ["O", "6g", 0.1681, 0.6952, 0.3348]], "relaxed_in": "r²SCAN", "starting_structure": "a calculated one from the Materials Cloud three-dimensional crystals database, as copied in the data set Massive Atomic Diversity"}, "ground_state": {"method": "r²SCAN", "program": "our DFT code", "energy_above_hull_meV_per_atom": 0, "magnetic_order": "none"}, "notes_on_the_results": {"notes": ["Aligned by the mean electrostatic potential, HSE06's valence-band top lies 0.83 eV below r²SCAN's, and its conduction-band bottom 0.33 eV above r²SCAN's, whose gap is 4.35 eV with the supercell's settings. These values leave out spin–orbit coupling, which hardly changes the ground state's gap. Unless it is said below, a deep level stays put while those edges move, so its depth changes by that edge's shift.", "The formation energies and levels are from single points in our DFT code with r²SCAN, at the same k-point, on the structures that VASP relaxed: the perfect cell's and the defect's at charges of +1, 0 and −1, and also as the trapped hole distorts it. The elements' energies are our DFT code's too, as the chemical potentials are. The structures, the spins, the orbitals that decide which states count and the relaxation that follows a capture are VASP's. So are r²SCAN's own gap and band edges above, and the energy by which the perfect crystal traps a carrier, which therefore compares only roughly with the energies here.", "At the level (0/−1) the hole is localised on a single O (one with 1 Mg, 1 Sb and 1 Sr neighbours). Its energy is taken from the orbital that it empties, in the distorted cell with that orbital filled, since r²SCAN would spread it out, and moves with the valence-band top from r²SCAN to HSE06.", "At a charge of −1, it has 4 O at 1.93 Å, where Ga had 4 O at 1.83 to 1.86 Å. At a charge of +1, with two unpaired electrons and 53% of the atoms' spin on two O, it has 4 O at 1.93 to 1.96 Å, where Ga had 4 O at 1.83 to 1.86 Å. At a charge of 0 the defect has the localised hole. 82% of its orbital is on one O, with 6% on another O nearby. The first O's bond to Mg, of 1.92 Å, lengthens by 0.08 Å, its bond to Sb, of 1.93 Å, lengthens by 0.11 Å, and its bond to Sr, of 2.45 Å, lengthens by 0.12 Å.", "At a charge of 0 the defect can capture an electron from the conduction-band bottom, which frees 3.79 eV. The atoms then move, by 2.6 amu^½ Å in mass-weighted distance, and give 1.32 eV to phonons, so the emission peaks at 2.47 eV. Of that relaxation, 0.45 eV is the correction for the cell's size, mostly for the ions' polarisation beyond it. The motion and its forces are only those within the cell. By the forces that set off that motion, the phonons' mean energy is 57 meV, and so the Huang–Rhys factor is 23. That makes the band 0.65 eV wide at half its height in the cold, and 0.72 eV at 300 K. The two states' parabolas cross 1.2 eV up, which is the classical barrier to capture without light. Any error in HSE06's gap passes into these energies. Stiff modes rule the phonons' mean energy, so the Huang–Rhys factor is a lower bound. The electron is taken from its band's edge, though by this method it first traps itself in this crystal, by 0.32 eV, which would lower the zero-phonon line by as much. In our tests in GaN, this method's emission peaks were 0.15 to 0.9 eV too low.", "At a charge of +1, but for the move of the valence-band top to HSE06's, holes are bound hardly more deeply than in the perfect crystal, if at all, and may lie on the host. So that charge isn't counted. By this method a hole also traps itself in the perfect crystal, by 1.07 eV, so no more than the rest of its depth binds it to the defect. Whether a charge more positive than 0 is stable isn't known, since that turns on an energy that this method can't give.", "These numbers aren't settled, and are only for information. With the Fermi level at the valence-band top, the formation energy came out at 1.23 eV at a charge of +1. Counted from the valence-band top, the runs put the level (+1/0) at 0.39 eV.", "O₂ is taken as no richer than at 1000 K and 1 bar, and all else is at 0 K. With the Fermi level less than 2.17 eV below the conduction-band bottom its energy is below zero, so it would form until it had pushed the Fermi level back."]}, "run_times": {"this_property": ["Our DFT code, r²SCAN single point (23 atoms, 36 k-points): 17 s on 4 vCPUs (AMD EPYC).", "Our DFT code, HSE06 single point with band energies (23 atoms, 36 k-points, bands at 2 k-points): 90 s on 16 vCPUs (AMD EPYC).", "Our DFT code, r²SCAN single point with band energies (23 atoms, 72 k-points, bands at 4 k-points): 17 s on 4 vCPUs (AMD EPYC).", "Our DFT code, r²SCAN DFPT Γ-point phonons, permittivity and Born charges with their ground state (23 atoms, 36 k-points, further k-points of its own for the field's response): 61 s on 16 vCPUs (AMD EPYC).", "pydefect, finite-size charge corrections, 16 runs: 2 to 5 s each on 4 vCPUs, summing to 35 s.", "Our DFT code, r²SCAN single point, 5 runs (69 atoms, 1 k-point): from 42 s (charged cell) to 1.7 min (spin-polarised) on 4 vCPUs (Intel Xeon), summing to 5.9 min.", "Our DFT code, r²SCAN single point with band energies (23 atoms, 72 k-points, bands at 13 k-points): 62 s on 4 vCPUs (Intel Xeon).", "Its runs, timed or not, include those on the perfect crystal, and any on an element, but not those behind its hull of competing phases."]}}